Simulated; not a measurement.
{"formula": "HoNiSb2", "space_group": "P4/nmm", "property": "relaxed structure and formation energy", "method": {"name": "r²SCAN", "program": "our DFT code", "known_error": "On compounds of trivalent lanthanides with 4f in the core in our tests, it missed measured volumes by 1.5% and five formation enthalpies by 0.1 eV per atom on average. Its competing phases and elements may have used one too. Put on one zero, their energies agreed within 0.13 meV per atom in nine of ten, but about one magnetic run in fifty ended in another state."}, "notes": ["A learned potential took the relaxation's first steps, and DFT finished it. No distortion of lower symmetry was looked for, except any that an order of spins or orbitals brings, so the crystal may be unstable against one.", "The values with spin–orbit coupling rest on a further run, with no atom moved. All the others leave it out. The coupling's change in the states at the Fermi level is from a coarse mesh of k-points, which in our tests left it up to 0.06 per eV per atom off.", "The hull is built from a list of measured and predicted phases of these elements, in the same method. Most of those were relaxed by a learned potential and then loosely by DFT, which in a few left the potential's cell as it was.", "The states at the Fermi level are averaged over about 0.1 eV.", "A label such as Sb1 counts that element's sites, in the structure's order.", "Our list of phases has no other structure of this formula, so none was compared.", "Ho is calculated as trivalent, with its 4f electrons held in the core, so their moment and levels are left out. Its PAW file is pslibrary's, regenerated with an added f projector that was set by agreement with VASP.", "Holding 4f in the core leaves false steps in formation energy from one lanthanide to the next. The energy above the hull mostly cancels these steps. A frozen 4f shell overstates the lanthanides' contraction. In our r²SCAN tests against measured cells, insulators' volumes were typically 2% too large with Pr or Nd and 1 to 2% too small with Dy to Tm, against 0.5% too large with Y, La or Lu.", "Its values with spin–orbit coupling are our DFT code's without it, plus the changes that VASP finds in r²SCAN, since our DFT code can't add it with our PAW files that hold 4f electrons in the core."], "structure": {"origin_choice": 2, "cell": {"a": 4.326, "c": 9.349}, "sites": [["Ho", "2c", 0.25, 0.25, 0.2379], ["Ni", "2a", 0.75, 0.25, 0], ["Sb", "2b", 0.75, 0.25, 0.5], ["Sb", "2c", 0.25, 0.25, 0.8604]], "relaxed_in": "r²SCAN", "before_relaxation": {"source": "a calculated one from the Materials Project", "space_group": "P4/nmm", "origin_choice": 2, "cell": {"a": 4.345, "c": 9.291}, "sites": [["Ho", "2c", 0.25, 0.25, 0.2392], ["Ni", "2a", 0.75, 0.25, 0], ["Sb", "2b", 0.75, 0.25, 0.5], ["Sb", "2c", 0.25, 0.25, 0.8605]]}}, "values": {"formation_energy_eV_per_atom": -0.744, "energy_above_hull_meV_per_atom": 66, "band_gap_eV": 0.0, "states_at_fermi_level_per_eV_per_atom": 0.53, "unenhanced_sommerfeld_coefficient_mJ_per_K2_per_mol_of_atoms": 1.26, "density_g_per_cm3": 8.87, "volume_Å3_per_atom": 21.87, "magnetic_order_without_4f_moments": "none", "formation_energy_with_spin_orbit_eV_per_atom": -0.74, "band_gap_with_spin_orbit_eV": 0.0, "states_at_fermi_level_with_spin_orbit_per_eV_per_atom": 0.54, "dimensions_of_bonding": 3, "is_polar": false, "nearest_neighbours_Å": {"Ni–Sb": 2.53, "Sb–Sb": 3.06, "Ho–Ni": 3.1}, "neighbours": {"Ho": "4 Ni at 3.10 Å and 8 Sb (4 at 3.19 and 4 at 3.27 Å) [1 more Sb at 3.53 Å]", "Ni": "4 Sb at 2.53 Å, 4 Ni at 3.06 Å and 4 Ho at 3.10 Å", "Sb1": "4 Sb at 3.06 Å and 4 Ho at 3.27 Å", "Sb2": "4 Ni at 2.53 Å and 4 Ho at 3.19 Å [1 more Ho at 3.53 Å]"}, "lowest_mixture_of_other_formulas": [{"formula": "HoSb", "space_group": "Fm-3m", "share_of_atoms": 0.5, "formation_energy_eV_per_atom": -1.365, "structure_is_from": "the Materials Project"}, {"formula": "NiSb", "space_group": "P6_3/mmc", "share_of_atoms": 0.5, "formation_energy_eV_per_atom": -0.255, "structure_is_from": "the Materials Project"}], "energy_above_that_mixture_meV_per_atom": 66}, "notes_on_the_results": {"notes": ["The formation energy is relative to hcp Ho (taken without spin, though weak 5d moments would lower it by about 20 meV per atom), ferromagnetic fcc Ni and rhombohedral Sb.", "The relaxed crystal is itself among the listed phases, one from the Materials Project, and the Materials Project or the COD lists a sample in its space group.", "No lower state came from starting with parallel or opposed spins."]}, "run_times": {"relaxation_and_ground_state": ["Our DFT code, r²SCAN single point, 10 runs: from 7 s (8 atoms, 192 k-points, light settings) to 29 s (16 atoms, 98 k-points, spin-polarised, light settings) on 4 vCPUs (AMD EPYC), summing to 2.3 min.", "Our DFT code, r²SCAN single point, 2 runs (16 atoms, spin-polarised, light settings): 14 s (100 k-points) and 17 s (96 k-points) on 16 vCPUs (AMD EPYC).", "Our DFT code, r²SCAN relaxation (8 atoms, 216 k-points, 6 steps): 16 s on 4 vCPUs (AMD EPYC).", "Our DFT code, r²SCAN relaxation (8 atoms, 486 k-points, 4 steps): 9 s on 16 vCPUs (AMD EPYC).", "Our DFT code, r²SCAN single point with band energies (8 atoms, 294 k-points, bands at 144 k-points): 9 s on 16 vCPUs (AMD EPYC)."]}}